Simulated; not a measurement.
{"formula": "CaCoP", "space_group": "P4/nmm", "property": "magnetic moments under pressure", "method": {"name": "r²SCAN+rVV10, from cells of slightly less and more volume with the shape and atoms relaxed, at 0 K", "program": "dft", "known_error": "In our tests of r²SCAN on three strongly magnetic metals, the net moment's fall with pressure was within 12% of the measured one in two of them, but three times too small in YFe₂, and in 29 crystals whose d ln m/d ln V was 1 or more, another meta-GGA found no magnetic order in half, and typically differed by a factor of two in the rest."}, "notes": ["Its molecules, chains or layers are only weakly bound to one another, so the modulus, and any slope per GPa, is rough.", "The remaining notes are on the crystal's structure and ground state.", "r²SCAN puts the magnetic metals Cr, Fe and Co too low in energy beside many of their compounds, so one that has been made can seem unstable, most of all where that element is among its competing phases.", "r²SCAN+rVV10 can give a metal moments that are too large, or that the real one lacks, and can choose the wrong order."], "caution": "The crystal's structure or ground state is in some doubt; see the notes after the results.", "values": {"log_moment_slope_with_log_volume": 0.48, "hydrostatic_bulk_modulus_GPa": 29.8}, "structure": {"origin_choice": 2, "cell": {"a": 3.755, "c": 7.96}, "sites": [["Ca", "2c", 0.25, 0.25, 0.3029], ["Co", "2a", 0.75, 0.25, 0], ["P", "2c", 0.25, 0.25, 0.8533]], "relaxed_in": "r²SCAN+rVV10", "starting_structure": "a calculated one from the Alexandria database"}, "ground_state": {"method": "r²SCAN+rVV10", "program": "dft", "energy_above_hull_meV_per_atom": 97, "magnetic_order": "ferromagnetic", "kind_of_order_is_decided_in_this_method": false}, "notes_on_the_results": {"notes": ["With 2% less and more volume (steps of 0.02 in ln V), and the shape and atoms relaxed, in the same magnetic order, the pressure changes by +0.56 and −0.63 GPa, which is a bulk modulus of 29.8 GPa. Each 1% of volume changes a by 0.05% and c by 0.89%.", "The integral of the spin density's size, which is 0.22 μB per atom, changes by −1.03% when squeezed and by +0.90% when stretched, so d ln m/d ln V is 0.48. The net moment changes by −0.009 and +0.003 μB per formula unit.", "The remaining notes are on the crystal's structure and ground state.", "The magnetic order is undecided, since the lowest states are too close to rank with confidence."]}, "run_times": {"this_property": ["r²SCAN+rVV10 relaxation in a fixed cell, 7 runs (6 atoms, 784 k-points, spin-polarised): from 13 s (2 steps) to 19 s (4 steps) on 16 vCPUs (AMD EPYC), summing to 1.8 min."]}}